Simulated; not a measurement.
{"formula": "Mg3PN", "space_group": "P4/mbm", "property": "Seebeck coefficient against doping and temperature", "of": {"carriers": "holes"}, "method": {"name": "Boltzmann equation at a constant relaxation time, on HSE06's bands with spin–orbit coupling, as our own script fitted them to its levels and r²SCAN's", "program": "The DFT code and BoltzTraP2 26.3.1", "known_error": "In our only tests with gaps over 1 eV in r²SCAN, on three oxides and TiCoSb, whose gaps reach 2.2 eV, it fell short of all 14 measured coefficients, typically by a third."}, "notes": ["BoltzTraP2 interpolated the bands from 148 k-points that symmetry leaves distinct, and misses further points near the edges by about 1 meV.", "Each mass is that of one parabolic band with as many holes and the same conductivity or Seebeck coefficient.", "The values without an axis are for grains of all orientations side by side.", "While one sign of carrier conducts, the coefficient depends on how the relaxation time changes with energy, and not on its length. The second set of values has scattering in proportion to the density of states, which in doped crystals missed measurements by more, nearly always falling short, and sometimes had the wrong sign.", "Doping only moves the Fermi level in the static crystal's bands, which is crude at 10²¹ per cm³. Phonon drag and polarons are left out, and whether the crystal can be so doped or so heated isn't calculated.", "The remaining notes are on the crystal's structure and ground state.", "The gap in r²SCAN is typically 20 to 30% too narrow, by our tests."], "caution": "Some of these results are doubtful; see the notes after them.", "structure": {"cell": {"a": 5.858, "c": 4.184}, "sites": [["Mg", "2a", 0, 0, 0], ["Mg", "4h", 0.2059, 0.7059, 0.5], ["P", "2d", 0, 0.5, 0], ["N", "2b", 0, 0, 0.5]], "relaxed_in": "r²SCAN", "starting_structure": "a calculated one from the Open Quantum Materials Database"}, "values": {"net_doping_per_cm3": [1e+18, 1e+19, 1e+20, 1e+21], "seebeck_coefficient_microvolt_per_K": {"300 K": [477, 285, 119, 37], "600 K": [580, 383, 197, 79], "900 K": [648, 451, 261, 125]}, "seebeck_coefficient_with_scattering_by_density_of_states_microvolt_per_K": {"300 K": [383, 203, 73, 2], "600 K": [502, 307, 132, 12], "900 K": [564, 366, 179, 32]}, "seebeck_coefficient_by_axis_microvolt_per_K": {"a": {"300 K": [476, 285, 118, 32], "600 K": [577, 380, 193, 73], "900 K": [642, 444, 254, 118]}, "c": {"300 K": [479, 286, 124, 51], "600 K": [594, 397, 214, 97], "900 K": [673, 476, 286, 144]}}, "conductivity_over_relaxation_time_1e18_per_ohm_m_s": {"300 K": [0.049, 0.49, 4.6, 32], "600 K": [0.044, 0.44, 4.2, 31], "900 K": [0.039, 0.39, 3.7, 29]}, "conductivity_over_relaxation_time_by_axis_1e18_per_ohm_m_s": {"a": {"300 K": [0.06, 0.6, 5.7, 36], "600 K": [0.054, 0.53, 5.1, 34], "900 K": [0.046, 0.46, 4.4, 32]}, "c": {"300 K": [0.027, 0.26, 2.5, 25], "600 K": [0.025, 0.25, 2.5, 24], "900 K": [0.024, 0.24, 2.4, 23]}}, "fermi_level_below_the_valence_band_top_eV": {"300 K": [-0.07, 0.0, 0.09, 0.31], "600 K": [-0.21, -0.09, 0.05, 0.3], "900 K": [-0.37, -0.19, 0.0, 0.27]}, "conductivity_mass_in_electron_masses": {"300 K": [0.57, 0.58, 0.61, 0.88], "600 K": [0.64, 0.64, 0.67, 0.91], "900 K": [0.73, 0.73, 0.75, 0.96]}, "seebeck_mass_in_electron_masses": {"300 K": [0.88, 0.9, 0.96, 1.2], "600 K": [0.98, 0.98, 1.0, 1.4], "900 K": [1.1, 1.1, 1.1, 1.6]}, "highest_power_factor_over_relaxation_time_1e10_W_per_m_K2_s": {"300 K": 6.7, "600 K": 19, "900 K": 46}, "doping_at_that_power_factor_per_cm3": {"300 K": 8e+19, "600 K": 1e+21, "900 K": 1e+21}, "seebeck_coefficient_at_that_power_factor_microvolt_per_K": {"300 K": 131, "600 K": 79, "900 K": 125}, "with_a_coefficient_of_at_least_100_microvolt_per_K": {"highest_power_factor_over_relaxation_time_1e10_W_per_m_K2_s": {"600 K": 18}, "doping_at_that_power_factor_per_cm3": {"600 K": 3e+20}, "seebeck_coefficient_at_that_power_factor_microvolt_per_K": {"600 K": 131}}, "gap_of_these_bands_eV": 2.27}, "ground_state": {"method": "r²SCAN", "program": "dft", "energy_above_hull_meV_per_atom": 0, "magnetic_order": "none"}, "notes_on_the_results": {"notes": ["The bands are r²SCAN's, corrected by a fit to HSE06's own levels at 41 k-points. Near the edges the fit misses a point that is left out of it by about 2 meV, on average.", "The bands have a gap of 2.27 eV, against a gap of 1.96 eV in r²SCAN with spin–orbit coupling.", "Within 0.3 eV of their top, the valence bands have maxima at Γ (one valley), at Γ (one valley, 0.03 eV lower) and at Γ (one valley, 0.28 eV lower).", "The highest power factor is sought among the dopings of 10¹⁷ to 10²¹ per cm³ that give the coefficient the carriers' own sign, and leave the Fermi level within 0.5 eV of the gap. At 600 and 900 K it is still rising at one of those limits. At 600 K its coefficient is under 100 μV/K in size, so the carriers' own conduction of heat would leave a poor thermoelectric."]}, "run_times": {"this_property": ["r²SCAN+SOC single point with band energies, 3 runs (10 atoms, 72 k-points): from 9 s (bands at 58 k-points) to 15 s (bands at 42 k-points) on 16 vCPUs (Intel Xeon), summing to 34 s.", "r²SCAN+SOC single point with band energies, 3 runs (10 atoms, 72 k-points): from 15 s (bands at 7 k-points) to 17 s (bands at 11 k-points) on 4 vCPUs (Intel Xeon), summing to 48 s.", "Gaussian-process model of a hybrid's correction to the bands, 3 runs: 1 to 2 s each on 4 vCPUs (AMD EPYC), summing to 5 s.", "HSE06+SOC single point with band energies, 2 runs (10 atoms, 45 k-points, light settings): 45 s (bands at 14 k-points) and 57 s (bands at 18 k-points) on 16 vCPUs (Intel Xeon).", "BoltzTraP2, band interpolation and Boltzmann transport (10 atoms, 10 bands, 148 irreducible k-points): 10 s on 4 vCPUs (AMD EPYC).", "BoltzTraP2, band interpolation and search for valleys (10 atoms, 10 bands, 148 irreducible k-points): 8 s on 4 vCPUs (AMD EPYC).", "Together these used 41 vCPU-minutes."]}}